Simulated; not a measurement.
{"formula": "AlAs", "space_group": "F-43m", "property": "piezoelectric response", "method": {"name": "r²SCAN, from the Berry phases and stresses of strained cells, the Born charges and the vibrations at Γ, at 0 K", "program": "dft", "known_error": "In our tests of r²SCAN on three crystals like wurtzite, d₃₃ was 2 to 20% from the measured one, and a soft crystal's coefficients, or those whose electrons' and atoms' parts largely cancel, can be much further off."}, "notes": ["The coefficients are the independent ones of one domain, in Voigt's notation, with x along a and y in the plane of a and b. e is for a held strain, and d for a free crystal.", "The remaining notes are on the crystal's structure and ground state.", "The gap in r²SCAN is typically 20 to 30% too narrow, by our tests."], "caution": "Some of these results are doubtful; see the notes after them.", "values": {"largest_longitudinal_e_C_per_m2": 0.08, "largest_longitudinal_d_pC_per_N": 0.7, "largest_shear_d_pC_per_N": 1.2, "size_of_hydrostatic_d_pC_per_N": 0.0, "largest_longitudinal_g_mV_m_per_N": 7.7, "largest_thickness_coupling_k2_percent": 0.0, "largest_shear_thickness_coupling_k2_percent": 0.1, "largest_clamped_film_e31f_C_per_m2": 0.07, "largest_harvesting_figure_GPa": 0.1, "e_C_per_m2": {"e14": -0.07}, "d_pC_per_N": {"d14": -1.2}, "elastic_constants_GPa": {"C11": 117, "C12": 55.7, "C44": 58.4}}, "measured": ["Measured: C11 119.3 GPa (zinc blende, 300 K).", "Measured: C11 119.9 GPa (zincblende).", "Measured: C12 57.2 GPa (zinc blende, 300 K).", "Measured: C12 57.5 GPa (zincblende).", "Measured: C44 57.2 GPa (zinc blende, 300 K).", "Measured: C44 59.5 GPa (zinc blende, 300 K).", "Measured: C44 57 GPa (zincblende, 298 K)."], "structure": {"cell": {"a": 5.678}, "sites": [["Al", "4a", 0, 0, 0], ["As", "4c", 0.25, 0.25, 0.25]], "relaxed_in": "r²SCAN", "starting_structure": "a measured one from the Crystallography Open Database"}, "ground_state": {"method": "r²SCAN", "program": "dft", "energy_above_hull_meV_per_atom": 0, "magnetic_order": "none"}, "notes_on_the_results": {"notes": ["The longitudinal e is largest in size along [111], at −0.08 C/m². Of that, −0.79 comes from the electrons with the atoms held, and +0.71 from the atoms' shifts, which follow the vibration at 358 cm⁻¹ (74% Al and 26% As, by kinetic energy).", "A plate's most nearly longitudinal thickness vibration has a coupling k² of under 0.1%, however the plate is cut. A shear thickness vibration's k² is up to 0.1%, with the normal along [110].", "In a film that its substrate holds in the plane, the transverse coefficient e₃₁,f, which is the charge on its faces for a stretch in the plane, is up to 0.07 C/m² in size, with the film's normal along [001]. The harvesting figure e₃₁,f²/ε is up to 0.1 GPa, with the normal along [001], where the film's relative permittivity is 10.2.", "In size, the largest longitudinal d is 0.7 pC/N, along [111]. The largest voltage coefficient g of a plate with electrodes on its faces, which is d over the free crystal's permittivity, both along its normal, is 7.7 mV m/N, along [111]. The largest shear coefficient of any cut is 1.2 pC/N in size, with the field along [001], and the shear in the plane normal to the field. The crystal isn't polar, so an equal pressure on all sides gives no polarisation.", "No total e here reaches 0.1 C/m², and two programs' values can differ by 0.02 C/m², so e and the figures that follow from it are rough."]}, "run_times": {"this_property": ["r²SCAN DFPT Γ-point phonons, permittivity and Born charges with their ground state (2 atoms, 7×7×7 k-mesh, 8×8×8 k-mesh for the field's response in a reduced basis): 24 s on 4 vCPUs (Intel Xeon).", "r²SCAN single point with Berry-phase polarisation, 3 runs (2 atoms, 6×6×6 k-mesh): 1 to 4 s each on 4 vCPUs (AMD EPYC), summing to 7 s.", "Together these used 2.1 vCPU-minutes."]}}